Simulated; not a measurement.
{"formula": "RbFeF3", "space_group": "Cmmm", "property": "dielectric response", "method": {"name": "r²SCAN+U (U = 2.5 eV on Fe) finite displacements for the vibrations and the Born charges, by forces and Berry phases, and HSE06 perturbation theory for the electronic permittivity, at 0 K, in its magnetic order", "program": "dft", "known_error": "In our tests of this method on magnetic insulators in which HSE06 gave a value, most of them with a U, the electronic permittivity was typically 5% from the measured one (12 crystals, whose mean errors reached 10%), and the static one typically 7% (15, many measured at room temperature, whose mean errors reached 21%)."}, "notes": ["Perturbation theory here doesn't take r²SCAN with spin, so the electronic permittivity is HSE06's, on the same structure.", "The indices and the reflectance, at normal incidence, hold well below the gap and above the vibrations, and the polarisability is by Clausius and Mossotti's relation. A single permittivity is a mean over directions, and the single index and the reflectance follow from the mean electronic permittivity. The principal indices are listed lowest first, and the birefringence is their spread.", "Tensors have x along a and y in the plane of a and b, and a Born tensor is that of the atom at its site's listed position, with a row for each direction of the field. An element's sites are numbered in the structure's order.", "The listed frequencies are harmonic, at Γ and transverse, with each degenerate set given once. Stability away from Γ wasn't calculated.", "The remaining notes are on the crystal's structure and ground state.", "In our tests on five chlorides and bromides, the gap in r²SCAN with a U was up to 1.5 eV too narrow. We have tested no fluoride, whose gap may be several eV too narrow.", "r²SCAN+U can choose the wrong magnetic order, or give one to a crystal that really has none.", "With a U, an order of the d orbitals can distort a crystal far more than it really does."], "caution": "The crystal's structure or ground state is in some doubt; see the notes after the results.", "values": {"static_permittivity": 6.85, "electronic_permittivity": 2.33, "ionic_permittivity": 4.52, "refractive_index": 1.53, "principal_refractive_indices": [1.521, 1.527, 1.535], "birefringence": 0.015, "reflectance_below_the_gap": 0.044, "electronic_polarisability_Å3_per_formula_unit": 5.33, "static_permittivity_tensor": [[7.29, 0, 0], [0, 6.82, 0], [0, 0, 6.44]], "electronic_permittivity_tensor": [[2.36, 0, 0], [0, 2.31, 0], [0, 0, 2.33]], "born_charges_e": [{"site": "Rb", "mean": 1.25, "tensor": [[1.29, 0, 0], [0, 1.23, 0], [0, 0, 1.24]]}, {"site": "Fe", "mean": 2.32, "tensor": [[2.36, 0, 0], [0, 2.37, 0], [0, 0, 2.23]]}, {"site": "F1", "mean": -1.19, "tensor": [[-0.89, 0, 0], [0, -0.95, 0], [0, 0, -1.71]]}, {"site": "F2", "mean": -1.19, "tensor": [[-1.38, 0.45, 0], [0.41, -1.32, 0], [0, 0, -0.88]]}], "infrared_active_frequencies_cm-1": [113, 120, 121, 162, 163, 216, 216, 219, 374, 391, 412], "permittivity_that_each_adds": [0.48, 0.42, 0.33, 0.12, 0.45, 0.64, 0.6, 0.67, 0.28, 0.27, 0.26], "other_optical_frequencies_cm-1": [178], "highest_polar_longitudinal_frequency_cm-1": 496}, "structure": {"cell": {"a": 5.769, "b": 5.952, "c": 4.228}, "sites": [["Rb", "2a", 0, 0, 0], ["Fe", "2c", 0.5, 0, 0.5], ["F", "2b", 0.5, 0, 0], ["F", "4f", 0.25, 0.25, 0.5]], "relaxed_in": "r²SCAN+U (U = 2.5 eV on Fe)", "starting_structure": "a calculated one from the Materials Project"}, "ground_state": {"method": "r²SCAN+U", "program": "dft", "energy_above_hull_meV_per_atom": 6, "magnetic_order": "antiferromagnetic"}, "notes_on_the_results": {"notes": ["Of the 4.52 that the ions add to the mean permittivity, 0.67 comes from the vibration at 219 cm⁻¹ (kinetic energy 67% F and 33% Fe), 0.64 from that at 216 cm⁻¹ (71% F and 29% Fe) and 0.60 from that at 216 cm⁻¹ (80% F and 19% Fe). The lowest vibration that adds 0.1 or more is at 113 cm⁻¹ (57% Rb, 23% Fe and 20% F), and adds 0.48. The polar vibrations' mean frequency, weighted by what each adds and taken over inverse squares, is 170 cm⁻¹.", "The lowest optical vibration's kinetic energy is 57% Rb, 23% Fe and 20% F, and the highest one's 83% F and 17% Fe.", "The structure's symmetry forbids piezoelectricity.", "For comparison, the crystal was relaxed again and calculated wholly in PBEsol, with a U of 3.5 eV on Fe. Its volume there is 0.6% smaller. Its gap on the k-mesh is then 3.15 eV. That gives a mean electronic permittivity of 2.58 and a static one of 7.97, with the lowest vibration at 104 cm⁻¹. That relaxation, and any run in PBEsol with phonons or Berry phases, count in this record's times, but not in its values.", "The remaining notes are on the crystal's structure and ground state.", "The crystal's relaxation began in space group Pm-3m with 5 atoms in the primitive cell, and didn't keep that symmetry.", "The crystal lies 6 meV per atom above another structure of this formula, one built by analogy in space group I4/mcm."]}, "run_times": {"this_property": ["r²SCAN+U finite-difference Γ-point phonons with their ground state (10 atoms, 4×4×4 k-mesh, spin-polarised): 38 s on 16 vCPUs (AMD EPYC).", "r²SCAN+U single point with Berry-phase polarisation, 9 runs (10 atoms, 4×4×4 k-mesh, spin-polarised): 5 to 20 s each on 4 vCPUs (AMD EPYC), summing to 1.8 min.", "HSE06 single point (10 atoms, 16 k-points, spin-polarised): 18 s on 16 vCPUs (AMD EPYC).", "HSE06 DFPT permittivity and Born charges with their ground state (10 atoms, 16 k-points, further k-points of its own for the field's response, spin-polarised): 42 s on 16 vCPUs (AMD EPYC).", "PBEsol+U single point, 4 runs (10 atoms, spin-polarised): from 3 s (48 k-points, light settings) to 4 s (4×4×4 k-mesh) on 4 vCPUs (AMD EPYC), summing to 14 s.", "PBEsol+U search for the lowest filling of the orbitals, 2 runs (10 atoms, 16 k-points, spin-polarised, light settings): 2 to 5 s each on 4 vCPUs (AMD EPYC).", "PBEsol+U relaxation (10 atoms, 4×4×4 k-mesh, spin-polarised, 6 steps): 6 s on 4 vCPUs (AMD EPYC).", "PBEsol+U relaxation (10 atoms, 300 k-points, spin-polarised, 2 steps): 3 s on 16 vCPUs (AMD EPYC).", "PBEsol+U single point with band energies (10 atoms, 300 k-points, bands at 92 k-points, spin-polarised): 5 s on 16 vCPUs (AMD EPYC).", "PBEsol+U single point with band energies (10 atoms, 300 k-points, bands at 16 k-points, spin-polarised): 9 s on 4 vCPUs (AMD EPYC).", "PBEsol+U DFPT Γ-point phonons, permittivity and Born charges with their ground state (10 atoms, 4×4×4 k-mesh, spin-polarised): 69 s on 16 vCPUs (AMD EPYC).", "Together these used 56 vCPU-minutes."]}}